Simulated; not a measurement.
{"formula": "Fe6OF11", "space_group": "P1", "property": "orbital make-up of the electronic states", "method": {"name": "r²SCAN+U (U = 2.5 eV on Fe), with Löwdin's projections of the states", "program": "our DFT code", "known_error": "In our tests on eleven compounds of Cr to Ni, VASP's U, which acts on other orbitals than our DFT code's, gave the d states 1 to 9 points more of the valence edge, in one made the lowest empty state another band's, and moved the d states' centre up by up to 0.4 eV and the anion's p down by up to 0.6 in the five where those were compared, while another choice of orbitals often changes a share by 10 to 60% of itself."}, "notes": ["Our DFT code projects the states on free atoms' orbitals, made orthogonal by Löwdin's method, and our own script averages over energy, so counts and shares are approximate.", "A shell's centre is the mean energy of the middle 80% of its filled states, over all its element's atoms, and its marks are the means around their 10% and 90% points. Its count includes its share of the bonds, so a formally empty shell has one too.", "What a shell has below the lowest energy that is counted, as in the 2s bands of N, O and F, is left out, so its count can be short.", "Energies are from the valence-band top, and states are counted down to −12 eV. A shell may have gaps between its marks, so its centre is a mean and needn't be a level. Weight in a distant band can pull a mark far out, and the centre too.", "The U lowers the filled states of the shell that it acts on and raises the empty ones, so these figures depend on its size.", "The shares of the highest filled and the lowest empty state are means over any states that are degenerate with them. Those within 0.3 eV can differ, since a flatter band nearby can outweigh that state.", "The rest of the states lies in shells that aren't named, such as most elements' outer s, or in no orbital, as between the atoms. Most metals' empty p shells aren't projected on, so their neighbours' counts and shares take in part of that weight.", "The remaining notes are on the crystal's structure and ground state.", "In our tests on five chlorides and bromides, the gap in r²SCAN with a U was up to 1.5 eV too narrow. We have tested no fluoride, whose gap may be several eV too narrow.", "r²SCAN+U can choose the wrong magnetic order, or give one to a crystal that really has none."], "caution": "The crystal's structure or ground state is in some doubt; see the notes after the results.", "structure": {"cell": {"a": 4.712, "b": 5.72, "c": 8.026, "alpha": 88.95, "beta": 89.67, "gamma": 89.43}, "sites": [["Fe", "1a", 0, 0, 0], ["Fe", "1a", 0.0052, 0.3119, 0.6856], ["Fe", "1a", 0.0273, 0.6422, 0.3323], ["Fe", "1a", 0.5164, 0.1481, 0.3422], ["Fe", "1a", 0.5247, 0.8058, 0.6715], ["Fe", "1a", 0.5325, 0.4645, -0.0001], ["O", "1a", 0.8201, 0.2588, 0.9159], ["F", "1a", 0.2117, 0.3413, 0.4432], ["F", "1a", 0.221, 0.6928, 0.0918], ["F", "1a", 0.2261, 0.9948, 0.7866], ["F", "1a", 0.3059, 0.1727, 0.1116], ["F", "1a", 0.3215, 0.8415, 0.4358], ["F", "1a", 0.325, 0.5063, 0.7673], ["F", "1a", 0.7086, 0.4546, 0.2454], ["F", "1a", 0.7248, 0.1053, 0.5706], ["F", "1a", 0.7358, 0.7721, 0.9057], ["F", "1a", 0.8212, 0.9522, 0.227], ["F", "1a", 0.826, 0.6126, 0.5691]], "relaxed_in": "r²SCAN+U (U = 2.5 eV on Fe)", "starting_structure": "a calculated one from the Alexandria database"}, "values": {"filled_shells": {"Fe 3d": {"electrons_per_atom": 6.1, "centre_eV": -3.89, "lower_mark_eV": -7.7, "upper_mark_eV": -0.7}, "O 2p": {"electrons_per_atom": 5.2, "centre_eV": -3.26, "lower_mark_eV": -6.3, "upper_mark_eV": -1.6}, "F 2p": {"electrons_per_atom": 5.7, "centre_eV": -5.68, "lower_mark_eV": -7.4, "upper_mark_eV": -3.7}}, "shares_within_0.3_eV_of_the_valence_band_top_percent": {"Fe 3d": 95, "F 2p": 3, "O 2p": 1, "the rest": 1}, "shares_within_0.3_eV_of_the_conduction_band_bottom_percent": {"Fe 3d": 89, "O 2p": 6, "F 2p": 4, "the rest": 1}, "shares_of_the_highest_filled_state_percent": {"Fe 3d": 96, "F 2p": 4}, "shares_of_the_lowest_empty_state_percent": {"Fe 3d": 95, "F 2p": 5, "the rest": 1}, "other_spins_edge_below_the_valence_band_top_eV": 0.02, "other_spins_edge_above_the_conduction_band_bottom_eV": 1.68, "top_and_bottom_have_opposite_spins": true}, "ground_state": {"method": "r²SCAN+U", "program": "our DFT code", "energy_above_hull_meV_per_atom": 23, "magnetic_order": "ferrimagnetic"}, "notes_on_the_results": {"notes": ["The remaining notes are on the crystal's structure and ground state.", "The electrons with a U may settle in several states, and this is the lowest that a search found in this cell."]}, "run_times": {"this_property": ["Our DFT code, r²SCAN+U single point with density of states (18 atoms, 90 k-points, 840-point k-mesh for the density of states, spin-polarised): 3.8 min on 16 vCPUs (AMD EPYC)."]}}